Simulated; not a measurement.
{"formula": "TeSe4", "space_group": "Cc", "property": "second-order optical susceptibility", "method": {"name": "r²SCAN perturbation theory to third order, for the electrons at low frequency with the ions held, on the structure from r²SCAN+rVV10", "program": "The DFT code, with our own scripts for the figures over directions", "known_error": "In our tests on CdTe, ZnGeP₂, GaAs and ZnO, whose gaps in r²SCAN are under 1.5 eV, the largest entries were 1.2, 1.2, 1.35 and 3.2 times those measured with infrared light (ZnO's by Zu et al., arXiv:2304.14532), and a smaller entry was far rougher."}, "notes": ["The response has local fields but no excitons, and keeps r²SCAN's own gap, which is about 0.9 eV on its k-mesh, though a mesh can miss the band edges.", "d is half of χ⁽²⁾, in Voigt's notation with x along a, y along b and z normal to both. Symmetry, and Kleinman's at low frequency, gives the entries that aren't listed, and all change sign in the inverted crystal.", "A powder's d is Kurtz and Perry's root mean square over orientations, which ignores phase matching. The largest d is a size, without its sign.", "The values leave out spin–orbit coupling.", "The remaining notes are on the crystal's structure and ground state.", "Without spin–orbit coupling, a narrow gap in r²SCAN+rVV10 of a compound of Sb, Te, Hg or Tl can be too wide as well as too narrow."], "structure": {"cell": {"a": 14.878, "b": 4.822, "c": 10.174, "beta": 118.16}, "sites": [["Te", "4a", 0, 0.2116, 0], ["Se", "4a", 0.0762, 0.4433, 0.7494], ["Se", "4a", 0.1505, 0.1501, 0.6499], ["Se", "4a", 0.3561, 0.4734, 0.5494], ["Se", "4a", 0.3942, 0.305, 0.7836]], "relaxed_in": "r²SCAN+rVV10", "starting_structure": "a calculated one from the Alexandria database"}, "values": {"powder_d_pm_per_V": 344, "largest_d_with_pump_and_harmonic_polarised_alike_pm_per_V": 765, "light_polarised_for_that_d": "at θ = 24° from z and φ = 180° from x", "d_pm_per_V": {"d33": -568, "d13": 293, "d11": 115, "d12": 89.5, "d31": -55.9, "d32": -41.9}, "refractive_indices_for_light_polarised": {"at θ = 62° from z and φ = 0° from x": 2.754, "along b": 3.199, "along c": 3.841}, "miller_ratio_pm_per_V": 0.359}, "ground_state": {"method": "r²SCAN+rVV10", "program": "dft", "energy_above_hull_meV_per_atom": 117, "magnetic_order": "none"}, "notes_on_the_results": {"notes": ["Miller's ratio is the powder's d over the cube of the mean linear susceptibility. The run bounds its own numerical error at 0.79 pm/V in an entry of d."]}, "run_times": {"this_property": ["r²SCAN DFPT Raman tensors and χ⁽²⁾ with their ground state (10 atoms, 75 k-points, 500-point k-mesh for the density and further k-points of its own for the field's response): 12 min on 16 vCPUs (AMD EPYC)."]}}